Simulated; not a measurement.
{"formula": "Y4P3Se", "space_group": "I4/mmm", "property": "plasma frequency and Fermi velocity", "method": {"name": "r²SCAN", "program": "The DFT code and BoltzTraP2 26.3.1", "known_error": "In our tests on 28 metals, its plasma frequencies missed the measured ones by 13% in the median and were mostly too high, most of all in the magnets Fe and FeSn, at 1.7 and 2.6 times the measured."}, "notes": ["BoltzTraP2 interpolated the bands from 105 irreducible k-points. The sums over the Fermi surface are at 300 K, without spin–orbit coupling. The plasma frequency is Drude's, unscreened. All electrons are taken to have one mean free path λ, which isn't calculated. Correlations that make electrons heavier are left out."], "values": {"plasma_frequency_eV": 3.93, "rms_fermi_velocity_1e5_m_per_s": 8.29, "resistivity_times_mean_free_path_1e-16_ohm_m2": 26.5, "lowest_plasma_frequency_eV": 3.76, "highest_plasma_frequency_eV": 4.01, "resistivity_times_mean_free_path_along_best_axis_1e-16_ohm_m2": 25.4, "resistivity_times_mean_free_path_along_worst_axis_1e-16_ohm_m2": 29.2}, "structure": {"cell": {"a": 5.696, "c": 11.387}, "sites": [["Y", "4c", 0, 0.5, 0], ["Y", "4e", 0, 0, 0.2427], ["P", "2a", 0, 0, 0], ["P", "4d", 0, 0.5, 0.25], ["Se", "2b", 0, 0, 0.5]], "relaxed_in": "r²SCAN", "starting_structure": "a calculated one from the Alexandria database"}, "ground_state": {"method": "r²SCAN", "program": "dft", "energy_above_hull_meV_per_atom": 9, "magnetic_order": "none"}, "notes_on_the_results": {"notes": ["The plasma frequency is 4.01 eV in the ab plane and 3.76 along c, with a root mean square of 3.93. On their own k-mesh, these sums have 0.20 states per eV and atom at the Fermi level.", "The resistivity times λ is 25.4 × 10⁻¹⁶ Ω m² in the ab plane and 29.2 along c, with a harmonic mean of 26.5."]}, "run_times": {"this_property": ["r²SCAN single point with band energies, 2 runs (8 atoms, 245 k-points): 12 s (bands at 46 k-points) and 14 s (bands at 105 k-points) on 4 vCPUs (AMD EPYC).", "r²SCAN single point with band energies (8 atoms, 245 k-points, bands at 320 k-points): 12 s on 16 vCPUs (AMD EPYC).", "BoltzTraP2, band interpolation and Boltzmann transport, 2 runs (8 atoms, 4 bands): 8 s (105 irreducible k-points) and 9 s (46 irreducible k-points) on 4 vCPUs (AMD EPYC).", "Together these used 6.1 vCPU-minutes."]}}